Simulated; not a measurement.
{"formula": "KLi3Ca4Cl12", "space_group": "Im-3", "property": "electric field gradients and quadrupole couplings", "method": {"name": "r²SCAN+rVV10", "program": "dft", "known_error": "In our tests on 74 crystals, 83 quadrupole couplings of various elements lay typically 10% from the measured ones, and within 25% four times in five, though small ones can be far off."}, "notes": ["The gradients are for atoms at rest. Vzz is the tensor's principal value of largest size. A coupling is the size of eQVzz/h, for the isotope's tabulated quadrupole moment Q (Stone, IAEA, INDC(NDS)-0833, 2021).", "The remaining notes are on the crystal's structure and ground state.", "The gap of a halide in r²SCAN+rVV10 is typically 25 to 35% too narrow, by our tests."], "structure": {"cell": {"a": 9.99}, "sites": [["K", "2a", 0, 0, 0], ["Li", "6b", 0, 0.5, 0.5], ["Ca", "8c", 0.25, 0.25, 0.25], ["Cl", "24g", 0, 0.1695, 0.3159]], "relaxed_in": "r²SCAN+rVV10", "starting_structure": "a calculated one from the Alexandria database"}, "values": {"sites": {"K": {"Vzz_1e21_V_per_m2": 0.0}, "Li": {"Vzz_1e21_V_per_m2": 0.21, "asymmetry": 0.11, "isotope": "7Li", "quadrupole_coupling_size_MHz": 0.201, "highest_NQR_line_MHz": 0.101}, "Ca": {"Vzz_1e21_V_per_m2": 0.33, "asymmetry": 0.0, "isotope": "43Ca", "quadrupole_coupling_size_MHz": 0.327, "highest_NQR_line_MHz": 0.07}, "Cl": {"Vzz_1e21_V_per_m2": -3.35, "asymmetry": 0.54, "Vzz_axis": "at 77° to its shortest bond (to Li)", "isotope": "35Cl", "quadrupole_coupling_size_MHz": 6.61, "highest_NQR_line_MHz": 3.46}}}, "ground_state": {"method": "r²SCAN+rVV10", "program": "dft", "energy_above_hull_meV_per_atom": 52, "magnetic_order": "none"}, "notes_on_the_results": {"notes": ["By Löwdin's projections, Cl's p orbital along the axis of Vzz holds 1.91 electrons, and the two across it 1.86 each on average. These counts move charge from anions to cations, so they compare only between sites with like neighbours, and to about 0.03 electron. In our tests an imbalance of under 0.2 electron followed the gradient poorly."]}, "run_times": {"this_property": ["r²SCAN+rVV10 single point with electric field gradients (20 atoms, 5×5×5 k-mesh): 6 s on 16 vCPUs (Intel Xeon).", "r²SCAN+rVV10 single point (20 atoms, 5×5×5 k-mesh): 6 s on 16 vCPUs (AMD EPYC).", "Together these used 3.2 vCPU-minutes."]}}